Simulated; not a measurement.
{"formula": "CaMgPtGa", "space_group": "Amm2", "property": "plasma frequency and Fermi velocity", "method": {"name": "r²SCAN", "program": "The DFT code and BoltzTraP2 26.3.1", "known_error": "In our tests on 28 metals, its plasma frequencies missed the measured ones by 13% in the median and were mostly too high, most of all in the magnets Fe and FeSn, at 1.7 and 2.6 times the measured."}, "notes": ["BoltzTraP2 interpolated the bands from 560 irreducible k-points. The sums over the Fermi surface are at 300 K, without spin–orbit coupling. The plasma frequency is Drude's, unscreened. All electrons are taken to have one mean free path λ, which isn't calculated. Correlations that make electrons heavier are left out."], "values": {"plasma_frequency_eV": 3.99, "rms_fermi_velocity_1e5_m_per_s": 5.9, "resistivity_times_mean_free_path_1e-16_ohm_m2": 19.0, "lowest_plasma_frequency_eV": 3.14, "highest_plasma_frequency_eV": 5.02, "resistivity_times_mean_free_path_along_best_axis_1e-16_ohm_m2": 11.7, "resistivity_times_mean_free_path_along_worst_axis_1e-16_ohm_m2": 29.4}, "structure": {"cell": {"a": 7.751, "b": 4.164, "c": 10.271}, "sites": [["Ca", "2a", 0, 0, 0], ["Ca", "2b", 0.5, 0, 0.1235], ["Mg", "4c", 0.1978, 0, 0.7183], ["Pt", "2a", 0, 0, 0.2882], ["Pt", "2b", 0.5, 0, 0.8477], ["Ga", "4c", 0.3039, 0, 0.4046]], "relaxed_in": "r²SCAN", "starting_structure": "a calculated one from the Open Quantum Materials Database"}, "ground_state": {"method": "r²SCAN", "program": "dft", "energy_above_hull_meV_per_atom": 24, "magnetic_order": "none"}, "notes_on_the_results": {"notes": ["The plasma frequency is 5.02 eV along b, 3.57 along a and 3.14 along c, with a root mean square of 3.99. On their own k-mesh, these sums have 0.36 states per eV and atom at the Fermi level.", "The resistivity times λ is 11.7 × 10⁻¹⁶ Ω m² along b, 26.3 along a and 29.4 along c, with a harmonic mean of 19.0."]}, "run_times": {"this_property": ["r²SCAN single point with band energies (8 atoms, 288 k-points, bands at 90 k-points): 42 s on 4 vCPUs (Intel Xeon).", "r²SCAN single point with band energies, 4 runs (8 atoms, 288 k-points): from 18 s (bands at 320 k-points) to 23 s (bands at 560 k-points) on 16 vCPUs (Intel Xeon), summing to 86 s.", "BoltzTraP2, band interpolation and Boltzmann transport, 3 runs (8 atoms, 6 bands): from 6 s (90 irreducible k-points) to 7 s (228 irreducible k-points) on 4 vCPUs (Intel Xeon), summing to 19 s.", "Together these used 27 vCPU-minutes."]}}